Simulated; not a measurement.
{"formula": "TlNpBr5", "space_group": "C2/c", "property": "band gap", "method": {"name": "HSE06, without phonons or spin–orbit coupling", "program": "dft", "known_error": "We have no test on such magnets, and in our tests on four magnetic dioxides of actinides HSE06 missed the measured gap by 0.3 eV on average."}, "notes": ["Spin–orbit coupling, which is left out, splits a partly filled f shell, and may change this gap markedly.", "Coordinates of k are in the reciprocal axes of the conventional cell.", "The remaining notes are on the crystal's structure and ground state.", "A partly filled 5f shell has several states in r²SCAN, and a calculation can end in one that is up to 0.1 eV per atom above the lowest, with another gap and another ranking of the magnetic orders.", "The ground state's moments on neptunium are the spins alone, without the orbital moments that spin–orbit coupling brings. The real moments on neptunium, and their order, may be quite different, or they may vanish.", "r²SCAN puts the filled 5f levels of neptunium too high and the empty ones too low, so the real gap may be much wider than r²SCAN's, as it was by 1.5 to 2 eV in our tests of three dioxides.", "r²SCAN+rVV10 can choose the wrong magnetic order, or give one to a crystal that really has none."], "caution": "The crystal's structure or ground state is in some doubt; see the notes after the results.", "structure": {"cell": {"a": 12.228, "b": 7.54, "c": 11.471, "beta": 114.23}, "sites": [["Tl", "4e", 0, 0.4992, 0.25], ["Np", "4a", 0, 0, 0], ["Br", "4e", 0, 0.0479, 0.25], ["Br", "8f", 0.1177, 0.3165, 1.0349], ["Br", "8f", 0.2074, 0.1756, 0.6235]], "relaxed_in": "r²SCAN+rVV10", "starting_structure": "a calculated one from the Alexandria database"}, "values": {"band_gap_eV": 2.52, "gap_type": "indirect", "valence_top_at": "Γ", "conduction_bottom_at": "zone-boundary point k = (0.5, 0.5, −0.5)", "least_direct_gap_eV": 2.57, "least_direct_gap_at": "Γ", "band_gap_with_spin_orbit_eV": null}, "ground_state": {"method": "r²SCAN+rVV10", "program": "dft", "energy_above_hull_meV_per_atom": 51, "band_gap_eV": 1.28, "band_gap_with_spin_orbit_eV": 1.22, "magnetic_order": "antiferromagnetic"}, "notes_on_the_results": {"notes": ["HSE06 with spin–orbit coupling isn't set up here for magnets. The change that the coupling makes in r²SCAN+rVV10 would leave a gap of 2.46 eV, but what it does to this partly filled shell there needn't hold in HSE06.", "The remaining notes are on the crystal's structure and ground state.", "The crystal's relaxation moved far from the starting structure."]}, "run_times": {"this_property": ["HSE06 single point with band energies, 2 runs (14 atoms, 18 k-points, spin-polarised): 11 min (bands at 4 k-points) and 11 min (bands at 6 k-points) on 16 vCPUs (Intel Xeon).", "PBEsol+U single point, 2 runs (14 atoms, 9 k-points, spin-polarised): 16 s to 3.6 min each on 4 vCPUs (Intel Xeon).", "PBEsol+U search for the lowest filling of the orbitals (14 atoms, 9 k-points, spin-polarised, light settings): 3.3 min on 4 vCPUs (Intel Xeon).", "Together these used 6.3 vCPU-hours."]}}